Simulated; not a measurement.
{"fragment": "SiH3CH3", "formula": "SiCH6", "covered_by": "CH3*, 6 in the cell, or 5.4 a nm²", "face": "CoSi₂(111)", "about": "Part of a network of reactions for the thermal atomic layer deposition of CoSi2 on itself. The slab was cut from the crystal at rev-vdW-DF2's lattice (a = 5.349 Å), and is 10.7 Å thick, with its lowest 50% of atoms held and Si outermost. In rev-vdW-DF2 it had the lowest surface energy of 18 endings of 9 low-index faces that aren't polar, each in its smallest cell, at chemical potentials midway between those of the film's equilibria with its two neighbouring solids. In rev-vdW-DF2's tests of this slab with Cl, CO and an adatom, a finer k-mesh than the energies' moved an energy of adsorption by up to 0.02 eV (1.6%), a wider cell (where the site was the same) by 0.01 eV (1.2%), and more held layers by 0.09 eV (7.5%), where the percentages are of those energies' mean size.", "method": "Plane-wave PAW DFT in our DFT code. rev-vdW-DF2 made the structures and vibrations, from starts that learned potentials proposed, and r²SCAN+rVV10, optB88-vdW and RPBE are single points on those structures. optB88-vdW is close kin to rev-vdW-DF2, so their agreement shows little. RPBE has no dispersion, so it binds large fragments too weakly, to the slab and to each other. A star marks what is adsorbed. Energies are electronic, with no zero-point energy unless they say so. PET-MAD ran with D3 dispersion. The slab is Co36Si72, with its lowest 54 atoms held, in a cell of 1.12 nm² by 30 Å, with a dipole correction. Its k-mesh is 2×2 shifted for structures and 3×3 shifted for energies, which are extrapolated from a Gaussian smearing of 0.2 eV. Each energy had a search for lower electronic states. rev-vdW-DF2's also tested for a magnet, and the other methods have spin only where it found one. In a bond or a structure the slab's atoms are marked (s) and the layer's (l), and z is from the slab's highest atom under the layer alone. Atoms count as bonded within 1.22 times the sum of their covalent radii plus 0.1 Å, and hollows of different stacking aren't told apart. Wavenumbers are with the slab held still, so by the reduced mass the stretch of a bond to one of its atoms is too low, by up to about half where that atom is much the lighter. The layer is held still too, so the stretch of a heavy atom's bond to one of its light atoms can be several times too low. The layer's copies are spectators, and whatever the equation names is added to them. Every structure has that same count, which stay whole on the slab but are arranged anew, and its energy is taken against the layer alone, as its own search arranged it, which needn't be the lowest way. What is added can squeeze the spectators into the rest of a small cell, which can cost more than on a wide face at this coverage. Only a metal atom that is added, bare or in a complex, may bond to spectators, and not if one of its ligands is their like. Any other bond to one counts as another species, and so as another step. Whether such a layer would form, or last at a process's temperature, isn't tested here.", "the_layer_alone_in_rev-vdW-DF2": {"copies_by_their_bonds": {"C to 1 Si": 6}, "it_rebuilds_the_face": "It moves atoms of the slab by up to about 0.9 Å."}, "known_errors": ["Against 9 binding energies of H, O and small molecules on Ru, Rh and Ir, derived from measurements, the mean absolute error was 0.33 eV (29% of the mean size) in rev-vdW-DF2, 0.49 (43%) in r²SCAN+rVV10, 0.33 (29%) in optB88-vdW and 0.29 (25%) in RPBE. In rev-vdW-DF2, all of them were too strong. RPBE's error is mostly that of NH₃ and two alkanes, which it binds too weakly or not at all. In rev-vdW-DF2, 7 differences between them of over 0.2 eV (0.61 on average) were 25% off, and 100% had the right sign. So rev-vdW-DF2 missed our pass mark (0.2 eV and 25%, with differences under 50% off and 85% right in sign). Trends between faces are barely tested. No measured case had a halogen, a precursor or a large ligand, or was on Mo or a compound.", "That check is of clean faces. Among spectators only two values were checked, water's binding among O on Ru and CO's barrier to burning among O on Rh (with 0.44 of a layer, against the measured 0.5), and the mean absolute error was 0.18 eV (20% of the mean size) in rev-vdW-DF2, 0.33 (37%) in r²SCAN+rVV10, 0.18 (21%) in optB88-vdW and 0.27 (30%) in RPBE. These are too few for a pass.", "A lower arrangement may exist. A fragment that is no step's reactant has seldom had such a start.", "Of 161 random states and tops on covered faces, a search twice as long from another seed found one lower by over 0.1 eV for 29 (18%), by 1.12 eV at most, and only a higher one for 25. It found one for 1 of the 2 that had none.", "In 14 random cases with no spin in the narrower cells, VASP's r²SCAN+rVV10 gave the saddles' heights over their two ends within 0.008 eV of this program's on average (1.0% of their mean size), and 0.04 eV at worst."], "search": "The learned potential PET-MAD relaxed 112 starts, and then 64 changes to the lowest. The starts brought the free molecule down onto the layer or into a hole in it, or took its poses from the clean face, so a lower form may lie behind a barrier. Another learned potential relaxed the lowest again. DFT relaxed 6 of the proposed structures.", "reaction": "SiH3CH3(g) → SiH3CH3*", "its_energy_eV": {"covered": {"rev-vdW-DF2": -0.33, "r²SCAN+rVV10": -0.3, "optB88-vdW": -0.45, "RPBE": 0.22, "range": "0.67 eV, 206% of their mean size (0.15 eV without RPBE)", "signs": "differ, but only by RPBE's"}, "clean": {"rev-vdW-DF2": -0.28, "r²SCAN+rVV10": -0.28, "optB88-vdW": -0.35, "RPBE": 0.14}}, "rise_from_the_clean_face_eV": {"rev-vdW-DF2": -0.05, "r²SCAN+rVV10": -0.03, "optB88-vdW": -0.1, "RPBE": 0.08, "range": "0.18 eV, of values near zero (0.07 eV without RPBE)", "signs": "differ, but only by RPBE's"}, "in_rev-vdW-DF2": {"bonded": "it lies clear of the slab", "bonded_on_the_clean_face": "no bond to the slab", "bonds_to_the_slab_Å": "none, and the nearest contact is 2.81 Å", "own_bonds_Å": {"C1–H2": 1.1, "C1–H3": 1.1, "C1–H4": 1.1, "C1–Si5": 1.88, "Si5–H6": 1.5, "Si5–H7": 1.5, "Si5–H8": 1.5}, "bader_charge_e": -0.02, "bader_charges_e": {"C1": -0.72, "H2": 0.02, "H3": 0.01, "H4": 0.02, "Si5": 2.66, "H6": -0.67, "H7": -0.67, "H8": -0.67}, "work_function_eV": {"the_layer_alone": 4.23, "with_it": 4.18}, "wavenumbers_cm-1": "31 36 61 71 88 120 216 501 509 680 848 852 900 909 923 1236 1402 1403 2113 2127 2147 2924 2997 3023", "to_the_nearest_spectators_Å": ["H4–H(l) 2.77", "H3–H(l) 2.96", "Si5–H(l) 3.28"], "structure_Å": "C1 0.00 0.00 3.63; H2 -0.11 -0.97 4.14; H3 0.37 -0.20 2.61; H4 0.76 0.59 4.16; Si5 -1.64 0.91 3.57; H6 -2.16 1.15 4.95; H7 -1.49 2.24 2.89; H8 -2.67 0.12 2.81; H(l) 1.64 2.30 2.16; H(l) 2.16 -2.54 2.28; H(l) -3.96 2.82 2.24"}, "notes_on_the_results": {"doubts": ["SiH3CH3*, with the layer, moves an atom of the slab by about 0.9 Å, so it doesn't simply lie on the face as that was cut."]}, "run_times": ["a search for a fragment's layers with the learned potential PET-MAD (168 atoms): 4,833 s on 16 vCPUs (AMD EPYC).", "anneals by molecular dynamics, and relaxations with a learned potential, and not DFT (132 atoms): 98 s on one shared H100.", "relaxations with a learned potential, and not DFT, 2 runs (132 to 140 atoms): 2 to 3 s each on one shared H100.", "rev-vdW-DF2 relaxation of a slab in our DFT code, 10 runs (132 to 140 atoms): 60 to 737 s each on 16 vCPUs (AMD EPYC, Intel Xeon).", "rev-vdW-DF2 single point on a slab in our DFT code, with a search for lower electronic states, 4 runs (132 to 140 atoms): 64 to 1,141 s each on 16 vCPUs (AMD EPYC, Intel Xeon).", "a search for a fragment's poses with the learned potential PET-MAD (116 atoms): 363 s on 16 vCPUs (AMD EPYC).", "a search for a fragment's poses among spectators with the learned potential PET-MAD (140 atoms): 1,134 s on 16 vCPUs (Intel Xeon).", "r²SCAN+rVV10 single point on a slab in our DFT code, with a search for lower electronic states, 2 runs (132 to 140 atoms): 186 to 906 s each on 16 vCPUs (AMD EPYC, Intel Xeon).", "optB88-vdW single point on a slab in our DFT code, with a search for lower electronic states, 2 runs (132 to 140 atoms): 114 to 184 s each on 16 vCPUs (Intel Xeon).", "RPBE single point on a slab in our DFT code, with a search for lower electronic states, 2 runs (132 to 140 atoms): 65 to 96 s each on 16 vCPUs (Intel Xeon).", "rev-vdW-DF2 force constants of an adsorbate by finite differences in our DFT code, 2 runs (140 atoms): 530 to 583 s each on 16 vCPUs (Intel Xeon)."]}